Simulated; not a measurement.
{"formula": "Y2HfIr4Si3", "space_group": "P-4m2", "property": "Mössbauer parameters", "of": {"nucleus": "193Ir"}, "method": {"name": "r²SCAN", "program": "dft", "known_error": "These runs use's own PAW data, which differ from the ground state's."}, "notes": ["Spin–orbit coupling is left out, which can move the gradients at and beside Hf and Ir. In our tests it moved some heavy elements' by next to nothing, and Bi's in Bi₂Se₃ by over half."], "values": {"sites": {"Ir1": {"isomer_shift_mm_per_s": 0.11, "quadrupole_splitting_mm_per_s": 2.44, "Vzz_1e21_V_per_m2": 15.8, "asymmetry": 0, "Vzz_axis": "along c"}, "Ir2": {"isomer_shift_mm_per_s": 0.1, "quadrupole_splitting_mm_per_s": 1.83, "Vzz_1e21_V_per_m2": 11.8, "asymmetry": 0, "Vzz_axis": "along c"}, "Ir3": {"isomer_shift_mm_per_s": 1.6, "quadrupole_splitting_mm_per_s": 6.62, "Vzz_1e21_V_per_m2": 42.7, "asymmetry": 0.16, "Vzz_axis": "at right angles to c"}}, "mean_isomer_shift_mm_per_s": 0.85}, "structure": {"cell": {"a": 4.07, "c": 10.625}, "sites": [["Y", "2g", 0, 0.5, 0.2679], ["Hf", "1a", 0, 0, 0], ["Ir", "1c", 0.5, 0.5, 0.5], ["Ir", "1d", 0, 0, 0.5], ["Ir", "2g", 0, 0.5, 0.8476], ["Si", "1b", 0.5, 0.5, 0], ["Si", "2g", 0, 0.5, 0.6226]], "relaxed_in": "r²SCAN", "starting_structure": "a calculated one from the Alexandria database"}, "ground_state": {"method": "r²SCAN", "program": "dft", "energy_above_hull_meV_per_atom": 22, "magnetic_order": "none"}, "notes_on_the_results": {"notes": ["The parameters are for atoms at rest. Velocities are for the γ ray of 73 keV. The splitting has the sign of eQVzz, for the ground level's tabulated quadrupole moment Q of +751 mb (Stone, IAEA, INDC(NDS)-0833, 2021). A site's number counts its element's sites in the structure's order.", "By Löwdin's projections in the DFT code, Ir1's d orbitals hold 8.13 electrons, and dxy + dx²−y² − (dxz + dyz)/2 − dz² is −0.21, with z along the axis of Vzz; Ir2's d orbitals hold 8.10 electrons, and dxy + dx²−y² − (dxz + dyz)/2 − dz² is −0.14, with z along the axis of Vzz; Ir3's d orbitals hold 8.11 electrons, and dxy + dx²−y² − (dxz + dyz)/2 − dz² is −0.04, with z along the axis of Vzz. These counts move charge from anions to cations, so they compare only between sites with like neighbours, and to about 0.03 electron. A positive imbalance makes Vzz more positive, but uneven p orbitals, which aren't counted, often outweigh it.", "The isomer shift is against Ir metal, from the density at the nucleus by a straight line that is fitted to the measured shifts of 7 sites. So few sites make the known error itself unsure, and five of them are complex ions, which we calculated in salts of our own choice."]}, "run_times": {"this_property": ["r²SCAN single point with electric field gradients (10 atoms, 2,250 k-points): 3.3 min on 4 vCPUs (Intel Xeon).", "r²SCAN single point with electric field gradients on a coarser k-mesh as a check (10 atoms, 1,024 k-points): 96 s on 4 vCPUs (Intel Xeon).", "r²SCAN single point (10 atoms, 486 k-points): 27 s on 4 vCPUs (AMD EPYC).", "Together these used 21 vCPU-minutes."]}}